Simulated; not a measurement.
{"formula": "Sr2Pd4BiSb3", "space_group": "P-4m2", "property": "Bader charges", "method": {"name": "r²SCAN, with Bader's analysis of the density", "program": "our DFT code", "known_error": "In our tests on over 100 crystals, our DFT code's and VASP's mean charges of an element differed by 0.01 e in the median, and by about 0.3 e at most, in perchlorates, where our DFT code's match a calculation with all the electrons."}, "notes": ["Sites are numbered by element in the order of the structure's list, and are given only where an element's atoms differ by 0.05 e or more.", "A Bader charge is not an oxidation state: in a salt it's usually smaller, and in an alloy it also counts how the atoms share the space.", "Our own script averages the atoms' charges, and gives any maximum of the density on a bond between two like atoms of a non-metal or metalloid to those atoms.", "Electrons between the atoms, as in an electride, count as an atom's unless the density has a maximum there.", "The values leave out spin–orbit coupling."], "structure": {"cell": {"a": 4.692, "c": 10.875}, "sites": [["Sr", "2g", 0, 0.5, 0.2363], ["Pd", "1a", 0, 0, 0], ["Pd", "1b", 0.5, 0.5, 0], ["Pd", "2g", 0, 0.5, 0.6351], ["Bi", "1c", 0.5, 0.5, 0.5], ["Sb", "1d", 0, 0, 0.5], ["Sb", "2g", 0, 0.5, 0.8765]], "relaxed_in": "r²SCAN", "starting_structure": "a calculated one from the Alexandria database"}, "values": {"mean_charges_e": {"Sr": 1.44, "Pd": -0.66, "Bi": 0.14, "Sb": -0.13}, "charges_of_unlike_sites_e": {"Pd1": -0.58, "Pd2": -0.58, "Pd3": -0.73}, "mean_basin_volumes_Å3": {"Sr": 19.9, "Pd": 22.9, "Bi": 27.0, "Sb": 27.0}}, "ground_state": {"method": "r²SCAN", "program": "our DFT code", "energy_above_hull_meV_per_atom": 0, "magnetic_order": "none"}, "run_times": {"this_property": ["Our DFT code, r²SCAN single point with Bader charges (10 atoms, 384 k-points): 47 s on 4 vCPUs (AMD EPYC)."]}}